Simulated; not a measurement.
{"formula": "W2Co", "space_group": "I4/mcm", "property": "plasma frequency and Fermi velocity", "method": {"name": "r²SCAN", "program": "The DFT code and BoltzTraP2 26.3.1", "known_error": "In our tests on 28 metals, its plasma frequencies missed the measured ones by 13% in the median and were mostly too high, most of all in the magnets Fe and FeSn, at 1.7 and 2.6 times the measured."}, "notes": ["BoltzTraP2 interpolated the bands from 5440 irreducible k-points. The sums over the Fermi surface are at 300 K, without spin–orbit coupling. The plasma frequency is Drude's, unscreened. All electrons are taken to have one mean free path λ, which isn't calculated. Correlations that make electrons heavier are left out.", "These are the figures of the magnetic order that is given, and can change much with that order.", "The remaining notes are on the crystal's structure and ground state.", "r²SCAN puts the magnetic metals Cr, Fe and Co too low in energy beside many of their compounds, so one that has been made can seem unstable, most of all where that element is among its competing phases."], "caution": "The crystal's structure or ground state is in some doubt; see the notes after the results.", "structure": {"cell": {"a": 5.937, "c": 4.753}, "sites": [["W", "8h", 0.1599, 0.6599, 0], ["Co", "4a", 0, 0, 0.25]], "relaxed_in": "r²SCAN", "starting_structure": "a calculated one from the Open Quantum Materials Database"}, "values": {"plasma_frequency_eV": 3.27, "rms_fermi_velocity_1e5_m_per_s": 2.68, "resistivity_times_mean_free_path_1e-16_ohm_m2": 13.4, "lowest_plasma_frequency_eV": 2.93, "highest_plasma_frequency_eV": 3.85, "resistivity_times_mean_free_path_along_best_axis_1e-16_ohm_m2": 10.0, "resistivity_times_mean_free_path_along_worst_axis_1e-16_ohm_m2": 16.1}, "ground_state": {"method": "r²SCAN", "program": "dft", "energy_above_hull_meV_per_atom": 113, "magnetic_order": "antiferromagnetic", "kind_of_order_is_decided_in_this_method": false}, "notes_on_the_results": {"notes": ["The plasma frequency is 2.93 eV in the ab plane and 3.85 along c, with a root mean square of 3.27. On their own k-mesh, these sums have 0.80 states per eV and atom at the Fermi level.", "The resistivity times λ is 16.1 × 10⁻¹⁶ Ω m² in the ab plane and 10.0 along c, with a harmonic mean of 13.4.", "The remaining notes are on the crystal's structure and ground state.", "The magnetic order is undecided, since the lowest states are too close to rank with confidence. DFT often gives a metal weak moments that the real one lacks, so this one's may not be real."]}, "run_times": {"this_property": ["r²SCAN single point with band energies, 25 runs (12 atoms, 648 k-points, spin-polarised): from 24 s (bands at 58 k-points) to 70 s (bands at 320 k-points) on 16 vCPUs (AMD EPYC), summing to 17 min.", "BoltzTraP2, band interpolation and Boltzmann transport, 5 runs (12 atoms, 22 bands): from 5 s (58 irreducible k-points) to 51 s (2,016 irreducible k-points) on 4 vCPUs (AMD EPYC), summing to 88 s.", "BoltzTraP2, band interpolation and Boltzmann transport (12 atoms, 22 bands, 5,440 irreducible k-points): 2.9 min on 32 vCPUs (AMD EPYC).", "Together these used 6.2 vCPU-hours."]}}